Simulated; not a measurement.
{"formula": "CuMg7O8", "space_group": "P4/mmm", "property": "phonon spectrum", "method": {"name": "harmonic phonons by finite displacements in r²SCAN", "program": "Our DFT code for the forces and phonopy 4.13 for the interpolation, with our own scripts for the force constants and sums", "known_error": "In our tests of r²SCAN, 11 of 136 crystals with a measured structure had an imaginary mode, and in 7 crystals whose lowest mode was at 20i to 73i cm⁻¹, VASP's lay within 9 cm⁻¹ of it."}, "notes": ["The force constants are from frozen waves at 6 distinct wavevectors, on a superlattice that is at least 8 Å across.", "The electrons are smeared by 0.15 eV, which weakens any anomaly that comes from the Fermi surface.", "The zone's boundary is listed only where a wave doubles the cell.", "The k-points can move a metal's low modes far: in our tests a denser mesh raised one by half in one metal, and made a large imaginary one real in another.", "The spectrum is that of this magnetic state, and weak moments that the real metal lacks could hide an instability.", "The dispersion's lines are in the reciprocal axes of the conventional cell, and run from Γ up to the wave that doubles the primitive cell. A point with * is interpolated, which is least sure for the lowest branches, and can make a real mode imaginary. On a superlattice under 10 Å across, a low mode with * can be off by half or more, as one was in our test of HfVGe.", "A negative frequency is an imaginary one.", "The remaining notes are on the crystal's structure and ground state.", "Without a U, r²SCAN can turn an insulating oxide or halide with moments into a metal.", "r²SCAN can give a metal moments that are too large, or that the real one lacks, and can choose the wrong order."], "caution": "Some of these results are doubtful; see the notes after them.", "values": {"has_imaginary_modes": true, "most_imaginary_frequency_cm-1": -520, "most_imaginary_at": "A", "highest_frequency_cm-1": 655, "optical_frequencies_at_gamma_cm-1": [177, 177, 212, 212, 215, 254, 254, 284, 284, 284, 313, 321, 342, 343, 343, 346, 375, 375, 388, 388, 407, 411, 411, 417, 417, 417, 417, 420, 436, 437, 437, 438, 446, 446, 449, 476, 488, 488, 497, 497, 545, 545, 548, 599, 620], "frequencies_at_zone_boundary_cm-1": {"A": [-520, 181, 191, 191, 240, 264, 268, 268, 270, 271, 272, 279, 279, 282, 282, 292, 296, 331, 361, 361, 363, 363, 367, 368, 370, 386, 400, 400, 400, 420, 423, 423, 429, 429, 432, 436, 476, 476, 485, 488, 493, 565, 565, 584, 587, 594, 594, 601], "M": [-519, 182, 191, 191, 237, 264, 266, 268, 268, 270, 274, 274, 277, 282, 296, 311, 311, 328, 359, 359, 361, 361, 362, 364, 367, 370, 370, 374, 384, 384, 400, 412, 427, 445, 470, 470, 472, 499, 499, 504, 552, 567, 572, 572, 577, 577, 584, 589], "R": [-65, 172, 172, 196, 224, 233, 240, 251, 256, 261, 272, 294, 305, 313, 337, 340, 356, 359, 360, 362, 364, 377, 384, 387, 389, 403, 405, 407, 410, 410, 410, 425, 426, 427, 430, 438, 443, 470, 484, 484, 490, 520, 528, 530, 562, 581, 618, 627], "X": [-52, 164, 168, 202, 209, 212, 243, 258, 268, 270, 294, 313, 314, 319, 325, 325, 329, 335, 354, 358, 370, 374, 376, 378, 383, 397, 397, 407, 416, 418, 418, 430, 436, 440, 443, 452, 454, 459, 490, 493, 497, 500, 510, 553, 572, 587, 608, 609], "Z": [108, 108, 118, 118, 153, 167, 218, 218, 246, 271, 271, 287, 287, 307, 315, 321, 323, 323, 379, 379, 380, 400, 400, 401, 402, 402, 409, 411, 411, 430, 430, 436, 436, 440, 451, 452, 452, 461, 461, 478, 508, 521, 521, 537, 537, 547, 574, 655]}, "dispersion_cm-1": {"(ζ, 0, 0)": {"ζ = 0": [0, 0, 0, 177, 177, 212, 212, 215, 254, 254, 284, 284, 284, 313, 321, 342, 343, 343, 346, 375, 375, 388, 388, 407, 411, 411, 417, 417, 417, 417, 420, 436, 437, 437, 438, 446, 446, 449, 476, 488, 488, 497, 497, 545, 545, 548, 599, 620], "ζ = 1/4*": [109, 111, 126, 197, 201, 203, 239, 252, 257, 257, 280, 297, 304, 308, 309, 314, 338, 347, 351, 362, 379, 389, 391, 402, 402, 406, 406, 420, 421, 421, 422, 427, 428, 433, 444, 448, 457, 471, 472, 477, 485, 509, 531, 535, 538, 577, 592, 600], "ζ = 1/2": [-52, 164, 168, 202, 209, 212, 243, 258, 268, 270, 294, 313, 314, 319, 325, 325, 329, 335, 354, 358, 370, 374, 376, 378, 383, 397, 397, 407, 416, 418, 418, 430, 436, 440, 443, 452, 454, 459, 490, 493, 497, 500, 510, 553, 572, 587, 608, 609]}, "(ζ, ζ, 0)": {"ζ = 0": [0, 0, 0, 177, 177, 212, 212, 215, 254, 254, 284, 284, 284, 313, 321, 342, 343, 343, 346, 375, 375, 388, 388, 407, 411, 411, 417, 417, 417, 417, 420, 436, 437, 437, 438, 446, 446, 449, 476, 488, 488, 497, 497, 545, 545, 548, 599, 620], "ζ = 1/4*": [-210, 152, 168, 182, 214, 215, 225, 254, 255, 262, 269, 274, 290, 294, 299, 307, 319, 321, 376, 379, 381, 394, 401, 404, 407, 408, 409, 412, 414, 418, 422, 426, 429, 435, 437, 453, 459, 459, 468, 481, 497, 524, 531, 554, 561, 573, 591, 594], "ζ = 1/2": [-519, 182, 191, 191, 237, 264, 266, 268, 268, 270, 274, 274, 277, 282, 296, 311, 311, 328, 359, 359, 361, 361, 362, 364, 367, 370, 370, 374, 384, 384, 400, 412, 427, 445, 470, 470, 472, 499, 499, 504, 552, 567, 572, 572, 577, 577, 584, 589]}, "(0, 0, ζ)": {"ζ = 0": [0, 0, 0, 177, 177, 212, 212, 215, 254, 254, 284, 284, 284, 313, 321, 342, 343, 343, 346, 375, 375, 388, 388, 407, 411, 411, 417, 417, 417, 417, 420, 436, 437, 437, 438, 446, 446, 449, 476, 488, 488, 497, 497, 545, 545, 548, 599, 620], "ζ = 1/4*": [59, 59, 82, 157, 157, 210, 216, 216, 263, 263, 267, 284, 284, 292, 322, 334, 334, 337, 374, 377, 377, 393, 393, 394, 406, 406, 414, 414, 418, 424, 424, 438, 438, 439, 447, 447, 450, 473, 473, 473, 477, 511, 511, 542, 542, 547, 581, 644], "ζ = 1/2": [108, 108, 118, 118, 153, 167, 218, 218, 246, 271, 271, 287, 287, 307, 315, 321, 323, 323, 379, 379, 380, 400, 400, 401, 402, 402, 409, 411, 411, 430, 430, 436, 436, 440, 451, 452, 452, 461, 461, 478, 508, 521, 521, 537, 537, 547, 574, 655]}}, "density_of_states": {"bin_width_cm-1": 40, "percent_of_modes": [0, 0, 1, 1, 4, 6, 9, 9, 6, 13, 20, 10, 4, 6, 5, 3, 0], "percent_imaginary": 1.4}, "mean_frequency_cm-1": null, "zero_point_energy_meV_per_atom": null, "vibrational_entropy_J_per_K_mol_atoms": null, "isochoric_heat_capacity_J_per_K_mol_atoms": null}, "structure": {"cell": {"a": 4.211, "c": 8.382}, "sites": [["Cu", "1a", 0, 0, 0], ["Mg", "1b", 0, 0, 0.5], ["Mg", "1c", 0.5, 0.5, 0], ["Mg", "1d", 0.5, 0.5, 0.5], ["Mg", "4i", 0, 0.5, 0.248], ["O", "2e", 0, 0.5, 0.5], ["O", "2f", 0, 0.5, 0], ["O", "2g", 0, 0, 0.2507], ["O", "2h", 0.5, 0.5, 0.2492]], "relaxed_in": "r²SCAN", "starting_structure": "a calculated one, made by putting other elements into a structure from the Materials Project or the Crystallography Open Database and relaxing it with the learned potential PET-OMat"}, "ground_state": {"method": "r²SCAN", "program": "our DFT code", "energy_above_hull_meV_per_atom": 22, "magnetic_order": "ferromagnetic", "kind_of_order_is_decided_in_this_method": false}, "notes_on_the_results": {"notes": ["The imaginary modes weren't calculated again with more k-points, although too few can make one where the bands are steep.", "There are imaginary modes at 4 of the 6 wavevectors that were calculated. The lowest calculated mode is 520i cm⁻¹ at A. It has 100% of its kinetic energy on O, and moves the atoms mostly perpendicular to c. O moves furthest. So in r²SCAN the crystal would distort at 0 K, but that functional can invent such a mode in a magnetic metal. In our test it gave a stable ferromagnet (hcp Co) a mode of about 250i cm⁻¹ in two codes, where PBEsol has a real one at 266 cm⁻¹.", "The sums over the modes don't count as values, since they need every mode to be real. With every imaginary mode, which is 1.4% of all, taken as a real one of the same size, the sums over the zone give a mean frequency of 380 cm⁻¹, a zero-point energy of 70.6 meV per atom, and at 298 K an entropy of 14.8 and a heat capacity of 18.8 J/(K·mol of atoms).", "It's calculated as a metal, without LO–TO splitting, so if the real crystal has a gap, the top of each band of modes may be too low.", "The forces are those of its calculated ferromagnetic order at 0 K.", "The remaining notes are on the crystal's structure and ground state.", "The magnetic order is undecided, since the lowest states are too close to rank with confidence.", "The Cu ions lie on a symmetry axis and, by a rough count from the net moment, may have their d level partly filled, and no run started from a Jahn–Teller distortion that alternates from ion to ion. So r²SCAN could have missed a gap that needs such a distortion, or an order of the orbitals or charges.", "The ground state's Fermi level lies about 1.2 eV below a gap of about 1.9 eV, with 1 hole between them for every 16 atoms."]}, "run_times": {"this_property": ["Our DFT code, r²SCAN single point, 49 runs (spin-polarised): from 14 s (16 atoms, 512 k-points) to 4.0 min (32 atoms, 256 k-points) on 16 vCPUs, summing to 85 min.", "phonopy, phonon spectrum and thermal properties from given force constants (16 atoms): 2 s on 4 vCPUs (Intel Xeon).", "phonopy, phonon density of states from given force constants (16 atoms): 2 s on 4 vCPUs (Intel Xeon).", "phonopy, phonon dispersion from given force constants (16 atoms): 1 s on 4 vCPUs (Intel Xeon).", "Together these used 23 vCPU-hours."]}}